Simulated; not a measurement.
{"fragment": "OH", "formula": "HO", "covered_by": "Si*, 14 in the cell, or 14.4 a nm²", "face": "CsCl-type RuSi(110)", "about": "Part of a network of reactions for the thermal atomic layer deposition of RuSi on itself. The slab was cut from the crystal at rev-vdW-DF2's lattice (a = 2.931 Å), and is 6.3 Å thick, with its lowest 50% of atoms held and Ru and Si outermost. In rev-vdW-DF2 it had the lowest surface energy of 8 endings of 5 low-index faces that aren't polar, each in its smallest cell, at chemical potentials midway between those of the film's equilibria with its two neighbouring solids. In rev-vdW-DF2's tests of this slab with Cl, CO and an adatom, a finer k-mesh than the energies' moved an energy of adsorption by up to 0.03 eV (1.5%), a wider cell (where the site was the same) by 0.02 eV (1.1%), and more held layers by 0.04 eV (2.2%), where the percentages are of those energies' mean size. The film is taken to be this form of the crystal, though it may grow in another, or be amorphous.", "method": "Plane-wave PAW DFT in our DFT code. rev-vdW-DF2 made the structures and vibrations, from starts that learned potentials proposed, and r²SCAN+rVV10, optB88-vdW and RPBE are single points on those structures. optB88-vdW is close kin to rev-vdW-DF2, so their agreement shows little. RPBE has no dispersion, so it binds large fragments too weakly, to the slab and to each other. A star marks what is adsorbed. Energies are electronic, with no zero-point energy unless they say so. PET-MAD ran with D3 dispersion. The slab is Ru32Si32, with its lowest 32 atoms held, in a cell of 0.97 nm² by 25 Å, with a dipole correction. Its k-mesh is 2×2 shifted for structures and 3×3 for energies, which are extrapolated from a Gaussian smearing of 0.2 eV. Each energy had a search for lower electronic states. rev-vdW-DF2's also tested for a magnet, and the other methods have spin only where it found one. In a bond or a structure the slab's atoms are marked (s) and the layer's (l), and z is from the slab's highest atom under the layer alone. Atoms count as bonded within 1.22 times the sum of their covalent radii plus 0.1 Å, and hollows of different stacking aren't told apart. Wavenumbers are with the slab held still, so by the reduced mass the stretch of a bond to one of its atoms is too low, by up to about half where that atom is much the lighter. The layer is held still too, so the stretch of a heavy atom's bond to one of its light atoms can be several times too low. The layer serves as the surface. Its atoms stay near their places in the lowest arrangement found in which all touch the slab, and none of the slab's moves by over about 1.8 Å. Each energy is taken against that layer alone. Whatever the equation names is added to the whole layer. Whether such a layer would form, or last at a process's temperature, isn't tested here.", "the_layer_alone_in_rev-vdW-DF2": {"copies_by_their_bonds": {"Si to 1 Ru and 1 Si": 10, "Si to 2 Ru and 1 Si": 4}, "contacts_of_bonding_length_between_copies": {"Si–Si": 22}}, "known_errors": ["Against 9 binding energies of H, O and small molecules on Ru, Rh and Ir, derived from measurements, the mean absolute error was 0.33 eV (29% of the mean size) in rev-vdW-DF2, 0.49 (43%) in r²SCAN+rVV10, 0.33 (29%) in optB88-vdW and 0.29 (25%) in RPBE. In rev-vdW-DF2, all of them were too strong. RPBE's error is mostly that of NH₃ and two alkanes, which it binds too weakly or not at all. In rev-vdW-DF2, 7 differences between them of over 0.2 eV (0.61 on average) were 25% off, and 100% had the right sign. So rev-vdW-DF2 missed our pass mark (0.2 eV and 25%, with differences under 50% off and 85% right in sign). Trends between faces are barely tested. No measured case had a halogen, a precursor or a large ligand, or was on Mo or a compound.", "That check is of clean faces. Among spectators only two values were checked, water's binding among O on Ru and CO's barrier to burning among O on Rh (with 0.44 of a layer, against the measured 0.5), and the mean absolute error was 0.18 eV (20% of the mean size) in rev-vdW-DF2, 0.33 (37%) in r²SCAN+rVV10, 0.18 (21%) in optB88-vdW and 0.27 (30%) in RPBE. These are too few for a pass.", "A lower arrangement may exist. A fragment that is no step's reactant has seldom had such a start.", "Of 161 random states and tops on covered faces, a search twice as long from another seed found one lower by over 0.1 eV for 29 (18%), by 1.12 eV at most, and only a higher one for 25. It found one for 1 of the 2 that had none.", "In 14 random cases with no spin in the narrower cells, VASP's r²SCAN+rVV10 gave the saddles' heights over their two ends within 0.008 eV of this program's on average (1.0% of their mean size), and 0.04 eV at worst."], "search": "The learned potential PET-MAD relaxed 32 starts, and then 16 changes to the lowest. Another learned potential relaxed the lowest again, with more starts. DFT relaxed 5 of the proposed structures.", "reaction": "H2O(g) → OH* + 0.5 H2(g)", "its_energy_eV": {"covered": {"rev-vdW-DF2": -0.98, "r²SCAN+rVV10": -1.02, "optB88-vdW": -1.03, "RPBE": -0.8, "range": "0.23 eV, 24% of their mean size (0.05 eV without RPBE)", "signs": "agree"}, "clean": {"rev-vdW-DF2": -0.4, "r²SCAN+rVV10": -0.41, "optB88-vdW": -0.59, "RPBE": -0.14}}, "rise_from_the_clean_face_eV": {"rev-vdW-DF2": -0.58, "r²SCAN+rVV10": -0.61, "optB88-vdW": -0.45, "RPBE": -0.66, "range": "0.21 eV, 37% of their mean size (0.16 eV without RPBE)", "signs": "agree"}, "in_rev-vdW-DF2": {"bonded": "O to 1 Si", "bonded_on_the_clean_face": "O to 1 Si", "bonds_to_the_slab_Å": {"O1–Si(l)": [1.67]}, "own_bonds_Å": {"O1–H2": 0.97}, "bader_charge_e": -0.81, "bader_charges_e": {"O1": -1.38, "H2": 0.56}, "work_function_eV": {"the_layer_alone": 4.31, "with_it": 4.27}, "structure_Å": "O1 0.00 0.00 4.68; H2 -0.11 0.81 5.21; Si(l) -0.01 0.19 3.02"}, "doubts": ["Some of these results are doubtful; see the notes after them."], "notes_on_the_results": {"doubts": ["OH* moves distant atoms of the slab or the layer by up to 0.98 Å, so its energy may include a change of the face itself.", "In rev-vdW-DF2 1 of 5 starts of OH* didn't stay as they were. The lowest of those left the surface or changed its bonds, 0.45 eV above the given state."]}, "run_times": ["a search for a fragment's layers with the learned potential PET-MAD (84 atoms): 1,604 s on 16 vCPUs (AMD EPYC).", "anneals by molecular dynamics, and relaxations with a learned potential, and not DFT (78 atoms): 102 s on one shared H100.", "relaxations with a learned potential, and not DFT, 2 runs (78 to 80 atoms): 2 to 9 s each on one shared H100.", "rev-vdW-DF2 relaxation of a slab in our DFT code, 10 runs (78 to 80 atoms): 45 to 104 s each on 16 vCPUs (AMD EPYC, Intel Xeon).", "rev-vdW-DF2 single point on a slab in our DFT code, with a search for lower electronic states, 4 runs (78 to 80 atoms): 32 to 235 s each on 16 vCPUs (AMD EPYC, Intel Xeon).", "a search for a fragment's poses with the learned potential PET-MAD (80 atoms): 264 s on 16 vCPUs (AMD EPYC).", "r²SCAN+rVV10 single point on a slab in our DFT code, with a search for lower electronic states, 2 runs (78 to 80 atoms): 114 to 159 s each on 16 vCPUs (AMD EPYC, Intel Xeon).", "optB88-vdW single point on a slab in our DFT code, with a search for lower electronic states, 2 runs (78 to 80 atoms): 37 to 77 s each on 16 vCPUs (AMD EPYC, Intel Xeon).", "RPBE single point on a slab in our DFT code, with a search for lower electronic states, 2 runs (78 to 80 atoms): 26 to 35 s each on 16 vCPUs (AMD EPYC, Intel Xeon).", "rev-vdW-DF2 force constants of an adsorbate by finite differences in our DFT code (80 atoms): 314 s on 16 vCPUs (Intel Xeon)."]}